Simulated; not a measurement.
{"formula": "Ho2CuGe4O12", "space_group": "P-1", "property": "Bader charges", "method": {"name": "r²SCAN+U (U = 3 eV on Cu), with Bader's analysis of the density", "program": "our DFT code", "known_error": "In our tests on ten compounds of lanthanides with 4f in the core, our DFT code's charge on the lanthanide was 0.03 to 0.08 e higher than VASP's, and no other element's differed by more."}, "notes": ["Sites are numbered by element in the order of the structure's list, and are given only where an element's atoms differ by 0.05 e or more.", "A Bader charge is not an oxidation state: in a salt it's usually smaller, and in an alloy it also counts how the atoms share the space.", "Our own script averages the atoms' charges, and gives any maximum of the density on a bond between two like atoms of a non-metal or metalloid to those atoms.", "The remaining notes are on the crystal's structure and ground state.", "Ho is calculated as trivalent, with its 4f electrons held in the core, so their moment and levels are left out. Its PAW file is pslibrary's, regenerated with an added f projector that was set by agreement with VASP.", "In our tests on ten oxides and oxychlorides of divalent Cu, the gap in r²SCAN with a U missed measured ones by 0.4 eV on average, and was from 1.0 too narrow to 0.4 too wide.", "r²SCAN+U can choose the wrong magnetic order, or give one to a crystal that really has none."], "caution": "The crystal's structure or ground state is in some doubt; see the notes after the results.", "structure": {"cell": {"a": 4.923, "b": 7.163, "c": 7.877, "alpha": 66.5, "beta": 87.31, "gamma": 77.61}, "sites": [["Ho", "2i", 0.0469, 0.7686, 0.4535], ["Cu", "1a", 0, 0, 0], ["Ge", "2i", 0.4202, 0.3814, 0.7938], ["Ge", "2i", 0.4614, 0.1649, 0.2236], ["O", "2i", 0.218, 0.423, 0.6035], ["O", "2i", 0.2271, 0.065, 0.3896], ["O", "2i", 0.2476, 0.0094, 0.7962], ["O", "2i", 0.2526, 0.7733, 0.1939], ["O", "2i", 0.2667, 0.3003, 0.01], ["O", "2i", 0.4108, 0.6556, 0.7147]], "relaxed_in": "r²SCAN+U (U = 3 eV on Cu)", "starting_structure": "a measured one from the Crystallography Open Database"}, "values": {"mean_charges_e": {"Ho": 2.27, "Cu": 1.29, "Ge": 2.49, "O": -1.32}, "charges_of_unlike_sites_e": {"O1": -1.33, "O2": -1.35, "O3": -1.29, "O4": -1.3, "O5": -1.28, "O6": -1.34}, "mean_basin_volumes_Å3": {"Ho": 13.1, "Cu": 10.5, "Ge": 7.8, "O": 15.1}}, "ground_state": {"method": "r²SCAN+U", "program": "our DFT code", "energy_above_hull_meV_per_atom": 21, "magnetic_order_without_4f_moments": "ferromagnetic", "kind_of_order_is_decided_in_this_method": false}, "notes_on_the_results": {"notes": ["The remaining notes are on the crystal's structure and ground state.", "The magnetic order is undecided, since the lowest states are too close to rank with confidence.", "The gap depends on the order: in r²SCAN+U and on the same k-points, another state, with opposed spins and no net moment, has a gap that is 0.11 eV wider."]}, "run_times": {"this_property": ["Our DFT code, r²SCAN+U single point with Bader charges (19 atoms, 192 k-points, spin-polarised): 54 s on 16 vCPUs (AMD EPYC)."]}}